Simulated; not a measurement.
{"formula": "MgAgSb", "space_group": "I-4c2", "property": "spin–orbit splittings at the band edges", "method": {"name": "r²SCAN with spin–orbit coupling", "program": "dft", "known_error": "In our tests on 11 semiconductors with no atom heavier than tellurium, r²SCAN's split-off energies were typically 5% under the measured ones (in Carrier and Wei, arXiv:cond-mat/0403409), while its gaps are usually too narrow, and its spin splittings have had only one test against measurement (Sakano et al., arXiv:1205.3005)."}, "notes": ["The bands, and so the gap, were made self-consistent with spin–orbit coupling, with no atom moved.", "Coordinates of k are in the reciprocal axes of the conventional cell."], "caution": "The crystal's structure or ground state is in some doubt; see the notes after the results.", "structure": {"cell": {"a": 9.221, "c": 12.653}, "sites": [["Mg", "16i", 0.0276, 0.2809, 0.1133], ["Ag", "4a", 0, 0, 0.25], ["Ag", "4b", 0, 0, 0], ["Ag", "8e", 0.2801, 0.2801, 0.25], ["Sb", "16i", 0.0267, 0.2661, 0.3832]], "relaxed_in": "r²SCAN", "starting_structure": "a measured one from the Crystallography Open Database"}, "values": {"r²SCAN_gap_without_the_coupling_eV": 0.24, "r²SCAN_gap_with_the_coupling_eV": 0.23, "valence_top_at": "near k = (0.27, 0.27, 0.54)", "conduction_bottom_at": "near k = (0, 0, 0.25)", "valence_spin_splitting_meV": 22, "conduction_spin_splitting_meV": 0}, "measured": ["Measured: band gap 0.16 eV (estimate from experiment)."], "ground_state": {"method": "r²SCAN", "program": "dft", "energy_above_hull_meV_per_atom": 23, "magnetic_order": "none"}, "notes_on_the_results": {"notes": ["Without the coupling, neither edge is a threefold level that lies clear of the other bands, so no split-off energy is given.", "Spins at the valence edge: the band's two branches lie 22 meV apart. The edge is a valley away from the k-points at which time reversal makes them meet, so it has no linear coefficient. Of such points the band comes nearest to the edge at the zone-boundary point k = (0.5, 0.5, 0), 187 meV lower, near which its branches part by 2αk, with α of 0.08 eV Å along [1 −1 0] and under 0.05 across it.", "Spins at the conduction edge: the band's two branches lie within 1 meV of each other. The edge lies 0.124 Å⁻¹ from Γ, where time reversal makes them meet, and 41 meV lower than the band there. That is more than the splitting, so the edge has been moved by something else, and no linear coefficient describes it.", "The remaining notes are on the crystal's structure and ground state.", "In r²SCAN, a gap as narrow as this crystal's is often half the real one, or less."]}, "run_times": {"this_property": ["r²SCAN+SOC single point with band energies (24 atoms, 3×3×3 k-mesh, with a search for the band edges over many further k-points): 2.1 min on 16 vCPUs (AMD EPYC)."]}}